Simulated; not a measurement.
{"formula": "AlPO4", "space_group": "P6_222", "property": "shifts of the vibrations at Γ with pressure", "method": {"name": "harmonic modes at Γ, from force constants by perturbation theory in r²SCAN, in cells with 2% less and more volume, with the shape and atoms relaxed", "program": "The DFT code, with our own scripts for the modes and their slopes", "known_error": "In our tests on 14 insulators without moments, half of 62 measured slopes, all under 10 cm⁻¹ per GPa, were met within 0.4, and nine in ten within 1.1."}, "notes": ["A Grüneisen parameter is −d ln ν/d ln V, and a slope is that times the frequency over the bulk modulus, both at zero pressure and 0 K.", "A line whose frequency is imaginary or zero is given no shift.", "In our tests, two codes' Grüneisen parameters differed by up to 0.15 for lines above 170 cm⁻¹, and mostly by up to 0.4 for those from 90 to 150, and none under 90 was compared. For a line near 90 cm⁻¹ that pressure softens fast, they were −5.9 and −4.4.", "Polar modes are taken at their transverse frequencies.", "A negative frequency is an imaginary one.", "The remaining notes are on the crystal's structure and ground state.", "A real form can lie above another if it is made at high pressure or temperature. DFT can also misrank two forms, as r²SCAN puts rutile above anatase, and hcp Co above bcc.", "The gap in r²SCAN is typically 20 to 30% too narrow, by our tests."], "caution": "Some of these results are doubtful; see the notes after them.", "values": {"highest_mode_slope_cm-1_per_GPa": null, "highest_mode_gruneisen_parameter": null, "least_gruneisen_parameter_of_modes_from_50_cm-1": null, "modes": [{"frequency_cm-1": -75, "symmetry": "B1", "allowed_in": "neither Raman nor infrared", "gruneisen_parameter": null, "slope_cm-1_per_GPa": null, "kinetic_energy_and_motion": "O 90%; turns PO₄ groups"}, {"frequency_cm-1": -64, "symmetry": "E1", "allowed_in": "Raman and infrared", "gruneisen_parameter": null, "slope_cm-1_per_GPa": null, "kinetic_energy_and_motion": "O 95%; turns PO₄ groups"}, {"frequency_cm-1": -19, "symmetry": "B2", "allowed_in": "neither Raman nor infrared", "gruneisen_parameter": null, "slope_cm-1_per_GPa": null, "kinetic_energy_and_motion": "O 67%, P 18%, Al 15%; shifts PO₄ groups"}, {"frequency_cm-1": 58, "symmetry": "E1", "allowed_in": "Raman and infrared", "gruneisen_parameter": null, "slope_cm-1_per_GPa": null, "kinetic_energy_and_motion": "O 93%; turns PO₄ groups"}, {"frequency_cm-1": 152, "symmetry": "A2", "allowed_in": "infrared", "gruneisen_parameter": null, "slope_cm-1_per_GPa": null, "kinetic_energy_and_motion": "O 94%; turns PO₄ groups"}, {"frequency_cm-1": 163, "symmetry": "E2", "allowed_in": "Raman", "gruneisen_parameter": null, "slope_cm-1_per_GPa": null, "kinetic_energy_and_motion": "O 83%, P 16%"}, {"frequency_cm-1": 165, "symmetry": "E1", "allowed_in": "Raman and infrared", "gruneisen_parameter": null, "slope_cm-1_per_GPa": null, "kinetic_energy_and_motion": "O 58%, Al 21%, P 21%"}, {"frequency_cm-1": 170, "symmetry": "B1", "allowed_in": "neither Raman nor infrared", "gruneisen_parameter": null, "slope_cm-1_per_GPa": null, "kinetic_energy_and_motion": "O 75%, P 24%; shifts PO₄ groups"}, {"frequency_cm-1": 265, "symmetry": "B2", "allowed_in": "neither Raman nor infrared", "gruneisen_parameter": null, "slope_cm-1_per_GPa": null, "kinetic_energy_and_motion": "O 71%, Al 20%; turns PO₄ groups"}, {"frequency_cm-1": 270, "symmetry": "E2", "allowed_in": "Raman", "gruneisen_parameter": null, "slope_cm-1_per_GPa": null, "kinetic_energy_and_motion": "O 75%, Al 19%"}, {"frequency_cm-1": 355, "symmetry": "B1", "allowed_in": "neither Raman nor infrared", "gruneisen_parameter": null, "slope_cm-1_per_GPa": null, "kinetic_energy_and_motion": "Al 66%, O 26%"}, {"frequency_cm-1": 391, "symmetry": "A1", "allowed_in": "Raman", "gruneisen_parameter": null, "slope_cm-1_per_GPa": null, "kinetic_energy_and_motion": "O 100%; bends PO₄ groups"}, {"frequency_cm-1": 393, "symmetry": "E2", "allowed_in": "Raman", "gruneisen_parameter": null, "slope_cm-1_per_GPa": null, "kinetic_energy_and_motion": "O 97%; bends PO₄ groups"}, {"frequency_cm-1": 394, "symmetry": "E1", "allowed_in": "Raman and infrared", "gruneisen_parameter": null, "slope_cm-1_per_GPa": null, "kinetic_energy_and_motion": "Al 55%, O 42%"}, {"frequency_cm-1": 419, "symmetry": "E2", "allowed_in": "Raman", "gruneisen_parameter": null, "slope_cm-1_per_GPa": null, "kinetic_energy_and_motion": "O 99%; bends PO₄ groups"}, {"frequency_cm-1": 427, "symmetry": "A2", "allowed_in": "infrared", "gruneisen_parameter": null, "slope_cm-1_per_GPa": null, "kinetic_energy_and_motion": "O 66%, Al 28%; bends PO₄ groups"}, {"frequency_cm-1": 441, "symmetry": "A1", "allowed_in": "Raman", "gruneisen_parameter": null, "slope_cm-1_per_GPa": null, "kinetic_energy_and_motion": "O 100%; bends PO₄ groups"}, {"frequency_cm-1": 452, "symmetry": "B2", "allowed_in": "neither Raman nor infrared", "gruneisen_parameter": null, "slope_cm-1_per_GPa": null, "kinetic_energy_and_motion": "O 82%; bends PO₄ groups"}, {"frequency_cm-1": 465, "symmetry": "E1", "allowed_in": "Raman and infrared", "gruneisen_parameter": null, "slope_cm-1_per_GPa": null, "kinetic_energy_and_motion": "O 75%, Al 17%; bends PO₄ groups"}, {"frequency_cm-1": 537, "symmetry": "E2", "allowed_in": "Raman", "gruneisen_parameter": null, "slope_cm-1_per_GPa": null, "kinetic_energy_and_motion": "O 53%, Al 42%"}, {"frequency_cm-1": 641, "symmetry": "E2", "allowed_in": "Raman", "gruneisen_parameter": null, "slope_cm-1_per_GPa": null, "kinetic_energy_and_motion": "P 40%, O 33%, Al 27%"}, {"frequency_cm-1": 674, "symmetry": "E1", "allowed_in": "Raman and infrared", "gruneisen_parameter": null, "slope_cm-1_per_GPa": null, "kinetic_energy_and_motion": "Al 47%, P 39%; stretches Al–O"}, {"frequency_cm-1": 697, "symmetry": "B2", "allowed_in": "neither Raman nor infrared", "gruneisen_parameter": null, "slope_cm-1_per_GPa": null, "kinetic_energy_and_motion": "Al 51%, P 37%; stretches Al–O"}, {"frequency_cm-1": 699, "symmetry": "A2", "allowed_in": "infrared", "gruneisen_parameter": null, "slope_cm-1_per_GPa": null, "kinetic_energy_and_motion": "Al 43%, P 39%, O 18%; stretches Al–O"}, {"frequency_cm-1": 729, "symmetry": "B1", "allowed_in": "neither Raman nor infrared", "gruneisen_parameter": null, "slope_cm-1_per_GPa": null, "kinetic_energy_and_motion": "P 37%, O 36%, Al 28%; bends PO₄ groups"}, {"frequency_cm-1": 749, "symmetry": "E1", "allowed_in": "Raman and infrared", "gruneisen_parameter": null, "slope_cm-1_per_GPa": null, "kinetic_energy_and_motion": "P 37%, Al 32%, O 30%; bends PO₄ groups"}, {"frequency_cm-1": 1123, "symmetry": "B2", "allowed_in": "neither Raman nor infrared", "gruneisen_parameter": null, "slope_cm-1_per_GPa": null, "kinetic_energy_and_motion": "O 68%, P 31%; stretches P–O antisymmetrically"}, {"frequency_cm-1": 1124, "symmetry": "E1", "allowed_in": "Raman and infrared", "gruneisen_parameter": null, "slope_cm-1_per_GPa": null, "kinetic_energy_and_motion": "O 69%, P 30%; stretches P–O antisymmetrically"}, {"frequency_cm-1": 1128, "symmetry": "A2", "allowed_in": "infrared", "gruneisen_parameter": null, "slope_cm-1_per_GPa": null, "kinetic_energy_and_motion": "O 70%, P 29%; stretches P–O antisymmetrically"}, {"frequency_cm-1": 1139, "symmetry": "B1", "allowed_in": "neither Raman nor infrared", "gruneisen_parameter": null, "slope_cm-1_per_GPa": null, "kinetic_energy_and_motion": "O 72%, P 26%; stretches P–O antisymmetrically"}, {"frequency_cm-1": 1139, "symmetry": "E1", "allowed_in": "Raman and infrared", "gruneisen_parameter": null, "slope_cm-1_per_GPa": null, "kinetic_energy_and_motion": "O 71%, P 28%; stretches P–O antisymmetrically"}, {"frequency_cm-1": 1159, "symmetry": "A1", "allowed_in": "Raman", "gruneisen_parameter": null, "slope_cm-1_per_GPa": null, "kinetic_energy_and_motion": "O 100%; stretches P–O symmetrically"}, {"frequency_cm-1": 1178, "symmetry": "E2", "allowed_in": "Raman", "gruneisen_parameter": null, "slope_cm-1_per_GPa": null, "kinetic_energy_and_motion": "O 93%; stretches P–O symmetrically"}, {"frequency_cm-1": 1264, "symmetry": "E2", "allowed_in": "Raman", "gruneisen_parameter": null, "slope_cm-1_per_GPa": null, "kinetic_energy_and_motion": "O 68%, P 30%; stretches P–O antisymmetrically"}], "bulk_modulus_GPa": 124, "percent_change_of_axes_for_1_percent_of_volume": {"a": 0.38, "c": 0.23}}, "measured": ["Measured on AlPO4 (berlinite, P3121): bulk modulus 36 GPa (single crystal, isothermal, pressure derivative assumed 4, static compression).", "Measured on AlPO4 (α-quartz type, P3121): bulk modulus 29.3 GPa (298 K, adiabatic, Hill average from single-crystal constants, ultrasonic pulse)."], "structure": {"cell": {"a": 5.122, "c": 11.27}, "sites": [["Al", "3c", 0.5, 0, 0], ["P", "3d", 0.5, 0, 0.5], ["O", "12k", 0.1939, 0.4203, 0.2441]], "relaxed_in": "r²SCAN", "starting_structure": "a measured one from the Crystallography Open Database"}, "ground_state": {"method": "r²SCAN", "program": "dft", "energy_above_hull_meV_per_atom": 14, "magnetic_order": "none"}, "notes_on_the_results": {"notes": ["The line at 58 cm⁻¹ would turn imaginary within the range of volume, so its slope holds only close to the relaxed crystal.", "An imaginary frequency means that in r²SCAN the crystal would distort along that vibration. Moving the atoms along the vibration at 75i cm⁻¹ would lower the space group to P3_221.", "No shift counts as a value, since the structure is unstable as calculated.", "Its harmonic spectrum, by frozen waves, has a mode of 75i cm⁻¹ at Γ, so the crystal may distort at 0 K, and all of this is for the undistorted structure.", "The remaining notes are on the crystal's structure and ground state.", "Its volume ends 5% larger than in the measured structure from which it began, which is beyond the usual error.", "The crystal lies 14 meV per atom above another structure of this formula, a measured one (COD 9010367) in space group P3_121."]}, "run_times": {"this_property": ["r²SCAN relaxation in a fixed cell, 5 runs (18 atoms, 256 k-points): from 11 s (1 step) to 17 s (4 steps) on 16 vCPUs (AMD EPYC), summing to 64 s.", "r²SCAN DFPT Γ-point phonons with their ground state, 3 runs (18 atoms, 50 k-points): 20 to 28 s each on 16 vCPUs (AMD EPYC), summing to 71 s.", "Together these used 36 vCPU-minutes."]}}